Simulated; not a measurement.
{"fragment": "SiHOC(CH3)(CHC(CH3)(O))", "formula": "SiC5H8O2", "face": "Mo(111)", "about": "Part of a network of reactions for the thermal atomic layer deposition of Mo on itself. The slab was cut from the crystal at rev-vdW-DF2's lattice (a = 3.149 Å), and is 9.7 Å thick, with its lowest 50% of atoms held. In rev-vdW-DF2 its surface energy is 8% above that of the lowest face that was tried, (110). In rev-vdW-DF2's tests of this slab with Cl, CO and an adatom, a finer k-mesh than the energies' moved an energy of adsorption by up to 0.03 eV (1.5%), a wider cell (where the site was the same) by 0.010 eV (0.6%), and more held layers by 0.06 eV (3.7%), where the percentages are of those energies' mean size.", "method": "Plane-wave PAW DFT. rev-vdW-DF2 made the structures and vibrations, from starts that learned potentials proposed, and r²SCAN+rVV10, optB88-vdW and RPBE are single points on those structures. optB88-vdW is close kin to rev-vdW-DF2, so their agreement shows little, and RPBE has no dispersion, so it binds large fragments too weakly. A star marks what is adsorbed. Each fragment is alone in its cell on a clean face, where a film that grows is crowded and rough. Energies are electronic, with no zero-point energy unless they say so. The slab is Mo84, with its lowest 42 atoms held, in a cell of 1.20 nm² by 27.5 Å, with a dipole correction. Its k-mesh is 2×2 shifted for structures and 3×3 shifted for energies, which are extrapolated from a Gaussian smearing of 0.2 eV. Each energy had a search for lower electronic states. rev-vdW-DF2's also tested for a magnet, and the other methods have spin only where it found one. Free molecules and solids were relaxed in rev-vdW-DF2 too, in cells and meshes of their own, and each method has one cutoff for them and the slab. Atoms count as bonded within 1.22 times the sum of their covalent radii plus 0.1 Å, and hollows of different stacking aren't told apart. Wavenumbers are with the slab held still, so by the reduced mass the stretch of a bond to one of its atoms is too low, by up to about half where that atom is much the lighter.", "search": "The learned potential PET-MAD relaxed 112 starts, which were made by docking it at random sites. It then tried 96 changes to the lowest. Another learned potential relaxed 144 more starts. DFT relaxed 5 of the proposed structures.", "known_errors": ["Against 9 binding energies of H, O and small molecules on Ru, Rh and Ir, derived from measurements, the mean absolute error was 0.33 eV (29% of the mean size) in rev-vdW-DF2, 0.49 (43%) in r²SCAN+rVV10, 0.33 (29%) in optB88-vdW and 0.29 (25%) in RPBE. In rev-vdW-DF2, all of them were too strong. RPBE's error is mostly that of NH₃ and two alkanes, which it binds too weakly or not at all. In rev-vdW-DF2, 7 differences between them of over 0.2 eV (0.61 on average) were 25% off, and 100% had the right sign. So rev-vdW-DF2 missed our pass mark (0.2 eV and 25%, with differences under 50% off and 85% right in sign). Trends between faces are barely tested. No measured case had a halogen, a precursor or a large ligand, or was on Mo or a compound.", "A random 75 early fragments were searched again, about three times as hard and from another seed. In rev-vdW-DF2 that found a state over 0.1 eV lower (3% of a mean formation energy) in 6 of them, by at most 0.8 eV. The larger ones among them had had about 50 to 65 starts on PET-MAD, where later ones have 112."], "first_starts_that_became_something_else_on_PET-MAD": {"SiOC(CH3)(CHC(CH3)(O))* + H*": 19, "acac* + SiH*": 16, "acac* + H* + Si*": 7, "cyclo[C(CH3)(CHC(CH3)(O))OSi]* + H*": 5, "others": 6}, "formation_energy_eV": {"reaction": "5 CH4(g) + 2 H2O(g) + SiH4(g) → SiHOC(CH3)(CHC(CH3)(O))* + 10 H2(g)", "rev-vdW-DF2": 0.79, "r²SCAN+rVV10": 1.03, "optB88-vdW": 0.85, "RPBE": 3.61, "range": "2.82 eV, 180% of their mean size (0.24 eV without RPBE)", "signs": "agree"}, "in_rev-vdW-DF2": {"bonded": "C to 1 Mo (×3); O to 2 Mo; O to 1 Mo; Si to 7 Mo; H to 1 Mo", "bonds_to_the_slab_Å": {"C5–Mo(s)": [2.33], "O6–Mo(s)": [2.14, 2.16], "C7–Mo(s)": [2.32], "C9–Mo(s)": [2.29], "O14–Mo(s)": [2.28], "Si15–Mo(s)": [2.54, 2.58, 2.68, 2.79, 2.95, 3.06, 3.17], "H16–Mo(s)": [1.9]}, "own_bonds_Å": {"C1–C5": 1.51, "C5–O6": 1.41, "C5–C7": 1.44, "C7–C9": 1.41, "C9–C10": 1.5, "C9–O14": 1.4, "O14–Si15": 1.87, "Si15–H16": 1.67}, "bader_charge_e": -1.59, "bader_charges_e": {"C1": 0.02, "C5": 0.32, "O6": -1.11, "C7": -0.11, "C9": 0.34, "C10": 0.03, "O14": -1.24, "Si15": 0.65}, "work_function_eV": {"clean": 4.27, "with_it": 3.99}, "d_band_centre_of_the_bonded_atoms_when_clean_eV": -0.17, "largest_move_of_a_slab_atom_Å": 0.19, "wavenumbers_cm-1": "85 109 135 163 183 206 219 239 244 246 276 306 326 332 383 430 473 478 501 547 597 774 820 830 940 974 990 1005 1060 1150 1221 1245 1281 1315 1327 1346 1402 1408 1410 1421 1467 2837 2909 2913 2967 2996 3012 3030", "poses_and_their_eV_above_it_on_the_structures_mesh": [["C to 1 Mo (×3); O to 2 Mo; O to 1 Mo; Si to 7 Mo; H to 1 Mo", 0.0], ["C to 2 Mo; O to 2 Mo; C to 1 Mo (×2); O to 1 Mo; Si to 7 Mo; H to 1 Mo", 0.11], ["O to 1 Mo (×2); C to 2 Mo (×2); Si to 6 Mo; H to 1 Mo", 0.27], ["O to 1 Mo; C to 2 Mo (×2); C to 1 Mo; Si to 6 Mo; H to 1 Mo", 0.44]], "structure_Å": "C1 0.00 0.00 2.53; H2 -0.90 -0.11 1.90; H3 -0.30 0.56 3.44; H4 0.36 -0.99 2.83; C5 1.06 0.77 1.79; O6 0.63 2.03 1.33; C7 2.44 0.75 2.21; H8 2.98 1.70 2.31; C9 3.23 -0.42 2.29; C10 4.57 -0.46 2.94; H11 4.45 -0.67 4.02; H12 5.08 0.51 2.83; H13 5.20 -1.25 2.51; O14 2.53 -1.62 2.09; Si15 3.23 -2.91 0.93; H16 2.10 -3.90 1.66; Mo(s) 2.31 -0.38 0.19; Mo(s) 1.45 2.05 -0.64; Mo(s) -1.07 2.50 0.09; Mo(s) 3.12 -2.79 -1.61; Mo(s) 0.59 -2.32 -0.72; Mo(s) 3.97 -5.27 -0.67; Mo(s) 4.83 -0.87 -0.68; Mo(s) 5.61 -3.29 0.03; Mo(s) 1.45 -4.73 0.08"}, "run_times": ["a search for a fragment's poses with the learned potential PET-MAD (100 atoms): 1,046 s on 16 vCPUs (Intel Xeon).", "relaxations with a learned potential, and not DFT (100 atoms): 27 s on one shared H100.", "rev-vdW-DF2 relaxation of a slab, 6 runs (84 to 100 atoms): 71 to 784 s each on 16 vCPUs (AMD EPYC, Intel Xeon).", "rev-vdW-DF2 single point on a slab, with a search for lower electronic states, 3 runs (84 to 100 atoms): 73 to 1,173 s each on 16 vCPUs (AMD EPYC, Intel Xeon).", "r²SCAN+rVV10 single point on a slab, with a search for lower electronic states, 2 runs (84 to 100 atoms): 219 to 220 s each on 16 vCPUs (AMD EPYC).", "optB88-vdW single point on a slab, with a search for lower electronic states, 2 runs (84 to 100 atoms): 70 to 418 s each on 16 vCPUs (AMD EPYC, Intel Xeon).", "RPBE single point on a slab, with a search for lower electronic states, 2 runs (84 to 100 atoms): 80 to 128 s each on 16 vCPUs (AMD EPYC).", "rev-vdW-DF2 force constants of an adsorbate by finite differences in the DFT code, 3 runs (100 atoms): 940 to 3,030 s each on 16 vCPUs (Intel Xeon)."]}